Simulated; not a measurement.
{"formula": "Ba2TiGe2O8", "space_group": "P4bm", "property": "Bader charges", "method": {"name": "r²SCAN, with Bader's analysis of the density", "program": "our DFT code", "known_error": "In our tests on over 100 crystals, our DFT code's and VASP's mean charges of an element differed by 0.01 e in the median, and by about 0.3 e at most, in perchlorates, where our DFT code's match a calculation with all the electrons."}, "notes": ["Sites are numbered by element in the order of the structure's list, and are given only where an element's atoms differ by 0.05 e or more.", "A Bader charge is not an oxidation state: in a salt it's usually smaller, and in an alloy it also counts how the atoms share the space.", "Our own script averages the atoms' charges, and gives any maximum of the density on a bond between two like atoms of a non-metal or metalloid to those atoms.", "The remaining notes are on the crystal's structure and ground state.", "A measured crystal that otherwise matches it is reported with a distortion to a lower symmetry, which the calculated one lacks.", "In a wide-gap oxide of Ti, V, Nb, Ta, Mo or W, the gap in r²SCAN is typically 0 to 15% below the measured edge of absorption, by our tests."], "structure": {"cell": {"a": 8.762, "c": 5.366}, "sites": [["Ba", "4c", 0.172, 0.672, 0], ["Ti", "2a", 0, 0, 0.4425], ["Ge", "4c", 0.3681, 0.8681, 0.4784], ["O", "2a", 0, 0, 0.7568], ["O", "2b", 0.5, 0, 0.3416], ["O", "4c", 0.3729, 0.8729, 0.7971], ["O", "8d", 0.0807, 0.1985, 0.3297]], "relaxed_in": "r²SCAN", "starting_structure": "a calculated one from the Materials Project"}, "values": {"mean_charges_e": {"Ba": 1.68, "Ti": 2.28, "Ge": 2.42, "O": -1.31}, "charges_of_unlike_sites_e": {"O1": -1.1, "O2": -1.36, "O3": -1.34, "O4": -1.33}, "mean_basin_volumes_Å3": {"Ba": 25.5, "Ti": 7.9, "Ge": 8.4, "O": 16.3}}, "ground_state": {"method": "r²SCAN", "program": "our DFT code", "energy_above_hull_meV_per_atom": 9, "magnetic_order": "none"}, "run_times": {"this_property": ["Our DFT code, r²SCAN single point with Bader charges (26 atoms, 90 k-points): 65 s on 4 vCPUs (Intel Xeon)."]}}